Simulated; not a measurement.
{"formula": "LiSrCeS3", "space_group": "Pnma", "property": "Bader charges", "method": {"name": "r²SCAN, with Bader's analysis of the density", "program": "our DFT code", "known_error": "In our tests on over 100 crystals, our DFT code's and VASP's mean charges of an element differed by 0.01 e in the median, and by about 0.3 e at most, in perchlorates, where our DFT code's match a calculation with all the electrons."}, "notes": ["Sites are numbered by element in the order of the structure's list, and are given only where an element's atoms differ by 0.05 e or more.", "A Bader charge is not an oxidation state: in a salt it's usually smaller, and in an alloy it also counts how the atoms share the space.", "Our own script averages the atoms' charges, and gives any maximum of the density on a bond between two like atoms of a non-metal or metalloid to those atoms.", "The remaining notes are on the crystal's structure and ground state.", "r²SCAN leaves the 4f electron of trivalent Ce at the Fermi level, which can make an insulator a metal. A partly filled 4f shell has several states in r²SCAN, and a calculation can end in one that is up to 0.1 eV per atom above the lowest.", "r²SCAN can choose the wrong magnetic order, or give one to a crystal that really has none."], "caution": "The crystal's structure or ground state is in some doubt; see the notes after the results.", "structure": {"cell": {"a": 11.224, "b": 4.186, "c": 11.498}, "sites": [["Li", "4c", 0.249, 0.25, 0.2114], ["Sr", "4c", 0.3211, 0.25, 0.4936], ["Ce", "4c", 0.4927, 0.25, 0.819], ["S", "4c", 0.0497, 0.25, 0.1448], ["S", "4c", 0.2263, 0.25, 0.8029], ["S", "4c", 0.3853, 0.25, 0.0566]], "relaxed_in": "r²SCAN", "starting_structure": "a calculated one from the Open Quantum Materials Database"}, "values": {"mean_charges_e": {"Li": 0.86, "Sr": 1.55, "Ce": 1.9, "S": -1.44}, "charges_of_unlike_sites_e": {"S1": -1.44, "S2": -1.48, "S3": -1.39}, "mean_basin_volumes_Å3": {"Li": 3.2, "Sr": 18.9, "Ce": 20.3, "S": 30.9}}, "ground_state": {"method": "r²SCAN", "program": "our DFT code", "energy_above_hull_meV_per_atom": 0, "magnetic_order": "antiferromagnetic", "kind_of_order_is_decided_in_this_method": false}, "notes_on_the_results": {"notes": ["The remaining notes are on the crystal's structure and ground state.", "The magnetic order is undecided, since the states that were compared may fill their orbitals differently.", "Beside the open 4f shell of trivalent Ce, the gap in r²SCAN usually opens at the 4f levels, and one of this size was typically a third of HSE06's in our tests."]}, "run_times": {"this_property": ["Our DFT code, r²SCAN single point with Bader charges (48 atoms, 48 k-points, spin-polarised): 9.3 min on 16 vCPUs (Intel Xeon)."]}}